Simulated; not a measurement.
{"formula": "MgIrSn4", "space_group": "I4/mcm", "property": "optical response and colour of a metal", "method": {"name": "r²SCAN", "program": "dft", "known_error": "In our tests on 21 metals, its reflectance near 633 nm missed the measured one by 4 percentage points in the median, but by 19 to 28 in copper, TiN and AuAl₂, and in an earlier test by 38 in VN."}, "notes": ["The spectrum is that of independent particles, without local fields or spin–orbit coupling. The free electrons' damping isn't calculated, but taken as 0.1 eV. The transitions between bands are smeared by 0.1 eV, and their lifetimes, which would smooth peaks and dips, are left out.", "A reflectance is a flat surface's at normal incidence, and the colour is that of its mirror reflection in daylight. They and ε are means over polarisations. The film is free-standing and has that mean ε, and the sunlight is AM1.5G. The sphere is far smaller than the wavelength, and a value for a range is a mean over photon energy. The dip is the lowest clear local minimum from 390 to 750 nm, and its place is only rough.", "The lowest plasmon is taken as the first energy at which ε₁ rises through zero with an ε₂ under 2, or under 5 if that zero is sharp. The strongest peak of energy loss can lie far higher. Over 8 eV ε₁ often grazes zero, so the plasmon can be many eV wide, and another zero could have counted. Its energy hasn't been tested against measurement.", "The remaining notes are on the crystal's structure and ground state.", "r²SCAN puts grey tin, the reference for Sn, about 0.1 eV per atom too far below white tin, the metal (against the real difference in Mehl et al., arXiv:2010.07168). So a metal's formation energy can be about 0.1 eV too high for each Sn atom, as our fit to measured intermetallics also finds, with a wide scatter. That changes its energy above the hull only where elemental Sn is a competing phase."], "structure": {"cell": {"a": 6.77, "c": 11.707}, "sites": [["Mg", "4c", 0, 0, 0], ["Ir", "4a", 0, 0, 0.25], ["Sn", "16l", 0.1552, 0.6552, 0.14]], "relaxed_in": "r²SCAN", "starting_structure": "a calculated one, made by putting other elements into a structure from the Materials Project or the Crystallography Open Database and relaxing it with the learned potential PET-OMat"}, "values": {"unscreened_plasma_energy_of_free_electrons_eV": 3.98, "least_unscreened_plasma_energy_over_polarisations_eV": 2.83, "polarisation_of_plasmon_and_onset": "along c", "lowest_plasmon_eV": 14.56, "interband_onset_eV": null, "reflectance_percent": {"450 nm": 58, "550 nm": 60, "633 nm": 61, "650 nm": 61}, "permittivity_at_633_nm": {"ε1": 2.8, "ε2": 26}, "dip_in_reflectance": {"wavelength_nm": 500, "reflectance_percent": 57}, "interband_ε2": {"0.5 eV": 61, "0.75 eV": 41, "1 eV": 35, "1.25 eV": 32, "1.5 eV": 28, "2 eV": 25, "3 eV": 22, "5 eV": 9.5}, "colour_CIELAB": {"L*": 82, "a*": 1, "b*": 2, "C*": 2}, "sunlight_absorbed_by_an_opaque_piece_percent": 39, "daylight_through_a_10_nm_film_percent": 18, "width_of_hyperbolic_range_eV": 0.0, "absorption_of_a_small_sphere_in_water_um2_per_um3": {"400 to 700 nm": 11, "700 to 1350 nm": 3.3}, "mean_interband_ε2_from_800_to_2500_nm": 37}, "ground_state": {"method": "r²SCAN", "program": "dft", "energy_above_hull_meV_per_atom": 88, "magnetic_order": "none"}, "notes_on_the_results": {"notes": ["The free electrons' plasma energy is 3.98 eV (2.8 across c and 5.6 along c). The plasmon is given for light polarised along c, where the crystal conducts best. With the transitions between bands, the lowest plasmon lies at 14.56 eV, where that polarisation's ε₁ rises through zero and ε₂, with the free electrons' part, is 0.50.", "For light polarised along c, the ε₂ of the transitions between bands is already over 1 at 0.3 eV, the lowest energy that is looked at, so no onset is given. A clear window, in which it stays under 1 just above the plasmon, is looked for only where the plasmon lies under 5 eV.", "At 633 nm, by axis, ε is 13 + 29i across c and −18 + 19i along c. Depending on the polarisation, it reflects 55% across c and 74% along c, a contrast of 19 points.", "The absorption of a small sphere of it in water has no strong, clear peak between 0.5 and 5 eV, but rises to 50 μm² per μm³ by 5 eV. The sphere's plasmon needs ε₁ near −3.5 and a small ε₂.", "From 0.55 eV to 2.95 eV, ε₁ is negative for one polarisation and positive for another. But to count as hyperbolic it has to be larger in size than ε₂ in both, and no such range is 0.05 eV wide. Within that stretch it comes nearest at 1.36 eV, where ε is 16 + 26i across c and −29 + 38i along c."]}, "run_times": {"this_property": ["r²SCAN single point with independent-particle optics (12 atoms, 245 k-points, 171 bands, k·p interpolation between the k-points): 3.1 min on 4 vCPUs (Intel Xeon)."]}}